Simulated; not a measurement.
{"formula": "MgSeO4", "space_group": "Cmcm", "property": "quasiparticle band gap", "method": {"name": "G₀W₀ from r²SCAN, without phonons or spin–orbit coupling, but for the values that name the coupling", "program": "dft", "known_error": "In our tests on 25 oxides such as SnO₂, CaO and LaAlO₃, G₀W₀ from r²SCAN missed 12 measured band gaps by 0.4 eV on average, either way, and lay 0.3 above 13 edges of absorption."}, "notes": ["For the gap with spin–orbit coupling, each band edge is moved as the coupling moves it in r²SCAN.", "Excitons absorb light below this gap: by some tens of meV in a covalent semiconductor, by up to several tenths of an eV in an oxide, and by 1 to 4 eV where molecular ions or separate groups, such as NO₂⁻ or VO₄³⁻, hold them.", "The DFT code gives the quasiparticle levels, and our own scripts extrapolate them in plane waves and k-points and interpolate them onto a denser mesh of k-points.", "Coordinates of k are in the reciprocal axes of the conventional cell."], "values": {"band_gap_eV": 6.87, "gap_type": "indirect", "valence_top_at": "zone-boundary point k = (0, 1, 0)", "conduction_bottom_at": "Γ", "least_direct_gap_eV": 6.99, "least_direct_gap_at": "Γ", "numerical_error_eV": 0.07, "quasiparticle_weight_at_valence_top": 0.79, "quasiparticle_weight_at_conduction_bottom": 0.85, "gap_between_the_same_states_in_r²SCAN_eV": 4.03, "gap_between_the_same_states_with_bare_exchange_eV": 14.6, "band_gap_with_spin_orbit_eV": 6.87, "least_direct_gap_with_spin_orbit_eV": 6.99}, "structure": {"cell": {"a": 5.441, "b": 8.197, "c": 6.504}, "sites": [["Mg", "4a", 0, 0, 0], ["Se", "4c", 0, 0.3517, 0.25], ["O", "8f", 0, 0.2444, 0.0406], ["O", "8g", 0.2472, 0.4717, 0.25]], "relaxed_in": "r²SCAN", "starting_structure": "a calculated one from the Materials Project"}, "ground_state": {"method": "r²SCAN", "program": "dft", "energy_above_hull_meV_per_atom": 0, "band_gap_eV": 4.03, "magnetic_order": "none"}, "notes_on_the_results": {"notes": ["On 64 k-points, with the screening and the empty bands cut off at 100 eV, G₀W₀'s gap is an unconverged 6.64 eV. Extrapolating the mesh, from 32 and 64 points, changes that by −0.01 eV. Extrapolating the basis, by runs with harder PAW files and cutoffs of up to 260 eV on a coarser mesh, and by a remainder that is fitted to higher cutoffs in small cells, changes it by +0.24 eV. The numerical error is about ±0.07 eV, mostly from the basis.", "Spin–orbit coupling changes r²SCAN's gap by under 0.02 eV."]}, "run_times": {"this_property": ["G₀W₀@r²SCAN quasiparticle energies with their ground state, 5 runs (12 atoms): from 7 s (4 k-points, 379 bands, 100 eV screening cutoff) to 38 s (4 k-points, 1,431 bands, 260 eV screening cutoff) on 4 vCPUs (AMD EPYC), summing to 89 s.", "G₀W₀@r²SCAN quasiparticle energies with their ground state (12 atoms, 64 k-points, 379 bands, 100 eV screening cutoff): 13 s on 16 vCPUs (AMD EPYC).", "r²SCAN single point with band energies, 2 runs (12 atoms, 60 k-points): 6 s (bands at 1 k-point) and 8 s (bands at 15 k-points) on 4 vCPUs (AMD EPYC).", "r²SCAN+SOC single point with band energies (12 atoms, 60 k-points, with a search for the band edges over many further k-points): 16 s on 16 vCPUs (AMD EPYC).", "Together these used 15 vCPU-minutes."]}}